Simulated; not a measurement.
{"formula": "Tl2InGaTe4", "space_group": "I-42m", "property": "relaxed structure and formation energy", "method": {"name": "r²SCAN+rVV10", "program": "our DFT code"}, "notes": ["A learned potential took the relaxation's first steps, and DFT finished it. No distortion of lower symmetry was looked for, except any that an order of spins or orbitals brings, so the crystal may be unstable against one.", "The values with spin–orbit coupling rest on a further run, with no atom moved. All the others leave it out. In our tests on six compounds, our DFT code and VASP differed by 0.01 eV per atom on average in the coupling's effect on the formation energy.", "The hull is built from a list of measured and predicted phases of these elements, in the same method. Most of those were relaxed by a learned potential and then loosely by DFT, which in a few left the potential's cell as it was.", "Without spin–orbit coupling, which lowers free atoms of Tl, Pb, Bi and Po, the cohesive energy is too high.", "The formation energy is relative to hcp Tl, fcc In, α-Ga and trigonal Te.", "Our list of phases has no other structure of this formula, so none was compared.", "Without spin–orbit coupling, a narrow gap in r²SCAN+rVV10 of a compound of Sb, Te, Hg or Tl can be too wide as well as too narrow."], "caution": "Some of these results are doubtful; see the notes after them.", "structure": {"cell": {"a": 8.494, "c": 7.043}, "sites": [["Tl", "4c", 0, 0.5, 0], ["In", "2a", 0, 0, 0], ["Ga", "2b", 0, 0, 0.5], ["Te", "8i", 0.1743, 0.1743, 0.2669]], "relaxed_in": "r²SCAN+rVV10", "before_relaxation": {"source": "a calculated one from the Open Quantum Materials Database", "space_group": "I-42m", "cell": {"a": 8.643, "c": 7.134}, "sites": [["Tl", "4c", 0, 0.5, 0], ["In", "2a", 0, 0, 0], ["Ga", "2b", 0, 0, 0.5], ["Te", "8i", 0.1735, 0.1735, 0.267]]}}, "values": {"formation_energy_eV_per_atom": -0.457, "energy_above_hull_meV_per_atom": 3, "cohesive_energy_eV_per_atom": 3.01, "band_gap_eV": 0.68, "gap_is_direct": false, "least_direct_gap_eV": 0.85, "density_g_per_cm3": 7.21, "volume_Å3_per_atom": 31.76, "magnetic_order": "none", "formation_energy_with_spin_orbit_eV_per_atom": -0.418, "band_gap_with_spin_orbit_eV": 0.59, "least_direct_gap_with_spin_orbit_eV": 0.65, "dimensions_of_bonding": 3, "is_polar": false, "nearest_neighbours_Å": {"Ga–Te": 2.66, "In–Te": 2.81, "Tl–Tl": 3.52}, "neighbours": {"Tl": "2 Tl at 3.52 Å and 8 Te (4 at 3.54 and 4 at 3.66 Å)", "In": "4 Te at 2.81 Å [InTe₄ tetrahedron, angles 96 to 117°]", "Ga": "4 Te at 2.66 Å [GaTe₄ tetrahedron, angles 104 to 112°]", "Te": "1 Ga at 2.66 Å, 1 In at 2.81 Å (Ga–Te–In 80°) and 4 Tl (2 at 3.54 and 2 at 3.66 Å)"}, "shortest_distances_of_other_pairs_Å": {"In–Ga": 3.52}, "lowest_mixture_of_other_formulas": [{"formula": "TlGaTe2", "space_group": "I4/mcm", "share_of_atoms": 0.5, "formation_energy_eV_per_atom": -0.443, "structure_is_from": "the Materials Project"}, {"formula": "TlInTe2", "space_group": "I4/mcm", "share_of_atoms": 0.5, "formation_energy_eV_per_atom": -0.476, "structure_is_from": "the Materials Project"}], "energy_above_that_mixture_meV_per_atom": 3}, "measured": ["Measured on Tl2InGaTe4 (alloy, I4/mcm): band gap 0.88 eV (photocurrent spectrum).", "Measured on Tl2InGaTe4 (alloy, I4/mcm): band gap 0.85 eV (thermal gap from resistivity and Hall carrier density)."], "notes_on_the_results": {"notes": ["With a gap as narrow as this crystal's, r²SCAN+rVV10 can put the wrong valley lowest, as it does in Ge.", "Through its 8 Te, Tl shares faces with 2 Tl, edges with 4 Tl, 2 In and 2 Ga, and corners with 8 Tl, 4 In and 4 Ga. Through its 4 Te, In shares edges with 4 Tl and 2 Ga, and corners with 8 Tl. Through its 4 Te, Ga shares edges with 4 Tl and 2 In, and corners with 8 Tl.", "No moments survive from a start with parallel spins.", "The band gap is indirect, from the zone-boundary point k = (1, 0, 0) to a point near k = (0.5, 0.5, 0.26). The least direct gap lies at a point near k = (1, 0, 0.14). Here k is in the reciprocal axes of the conventional cell.", "Spin–orbit coupling changes the gap by at most a third, and on average narrows the direct gaps by under a third of the least one, so the bands are taken not to be inverted by it."], "on_the_method": {"known_error": "On compounds with a large volume per atom in our tests, it missed measured formation enthalpies by 0.06 eV per atom and volumes by 1.7% on average. Its competing phases and elements may have used any of our builds. Put on one zero, their energies agreed within 0.13 meV per atom in nine of ten, but about one magnetic run in fifty ended in another state."}}, "run_times": {"relaxation_and_ground_state": ["The learned potential PET-MAD, first guess at the structure, which DFT may not use (8 atoms): 13 s on 4 vCPUs (AMD EPYC).", "Our DFT code, r²SCAN+rVV10 single point, 2 runs (8 atoms): 9 s (45 k-points) and 13 s (32 k-points, spin-polarised) on 4 vCPUs (AMD EPYC).", "Our DFT code, r²SCAN+rVV10 relaxation (8 atoms, 4×4×4 k-mesh, 6 steps): 21 s on 4 vCPUs (AMD EPYC).", "Our DFT code, r²SCAN+rVV10 relaxation (8 atoms, 144 k-points, 4 steps): 12 s on 16 vCPUs (AMD EPYC).", "Our DFT code, r²SCAN+rVV10 single point with band energies, 4 runs (8 atoms, 5×5×5 k-mesh): from 7 s (bands at 10 k-points) to 24 s (bands at 59 k-points) on 4 vCPUs (AMD EPYC), summing to 55 s.", "Our DFT code, r²SCAN+rVV10+SOC single point with band energies, 2 runs (8 atoms, 45 k-points): 12 s (bands at 11 k-points) and 21 s (with a search for the band edges over many further k-points) on 16 vCPUs (AMD EPYC).", "Together these used 19 vCPU-minutes."]}}